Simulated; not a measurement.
{"formula": "CsRb2Tl3F6", "space_group": "C2/m", "property": "refractive index and optical absorption", "method": {"name": "r²SCAN by independent particles, moved to HSE06's gap, without excitons, local fields, phonons or spin–orbit coupling", "program": "dft", "known_error": "In our tests on 54 crystals with direct gaps over 1.2 eV, it missed the refractive index measured below the gap by 3% on average, while Abbe numbers were about a quarter too high, and absorption near the edge was often only half the measured."}, "notes": ["If p, d or f levels of Tl form a band edge, spin–orbit coupling mixes them, which can brighten a weak or forbidden transition, though not one that parity forbids, and can shrink the spread between polarisations.", "The onsets rest on HSE06's gap, which is too narrow in such halides, and leave out excitons, which lower a real edge and so take back part of that error. In our tests on five, that gap lay from 1.5 eV under the measured edge of absorption to 0.3 above it.", "In our tests on five halides of Tl or Pb, HSE06's gap with the coupling was 0.4 to 1.0 eV narrower than the measured one.", "Coordinates of k are in the reciprocal axes of the conventional cell.", "The remaining notes are on the crystal's structure and ground state.", "Without spin–orbit coupling, the gap in r²SCAN of a halide of Tl or Pb is typically about 10% too narrow.", "With spin–orbit coupling a gap in r²SCAN is usually too narrow, so it needn't be nearer the real one than the gap without."], "caution": "Some of these results are doubtful; see the notes after them.", "values": {"refractive_index_at_long_wavelengths": 1.73, "electronic_permittivity": 3.0, "refractive_index_at_589_nm": 1.77, "refractive_index_at_589_nm_by_polarisation": {"at 32° from c": 1.75, "at 45° from a": 1.78, "along b": 1.78}, "birefringence_at_long_wavelengths": 0.022, "birefringence_at_589_nm": 0.028, "abbe_number": 28, "onset_of_direct_absorption_at_1_per_μm_eV": 4.75, "onset_above_band_gap_eV": 0.15, "onset_of_direct_absorption_at_10_per_μm_eV": 5.04, "direct_absorption_at_589_nm_per_μm": 0, "efficiency_of_an_ideal_solar_cell_0.5_μm_thick_by_direct_absorption_percent": 0.0}, "structure": {"cell": {"a": 17.598, "b": 3.985, "c": 8.035, "beta": 103.01}, "sites": [["Cs", "2a", 0, 0, 0], ["Rb", "4i", 0.332, 0, 0.6539], ["Tl", "2c", 0, 0, 0.5], ["Tl", "4i", 0.3294, 0, 0.1661], ["F", "4i", 0.1701, 0, 0.6001], ["F", "4i", 0.1806, 0, 0.1083], ["F", "4i", 0.4913, 0, 0.7302]], "relaxed_in": "r²SCAN", "starting_structure": "a calculated one from the Alexandria database"}, "ground_state": {"method": "r²SCAN", "program": "dft", "energy_above_hull_meV_per_atom": 34, "magnetic_order": "none"}, "notes_on_the_results": {"notes": ["Every transition is moved up by 0.75 eV, which makes the least direct gap 4.70 eV, as in HSE06. The band gap in HSE06 is 4.59 eV, and without phonons nothing is absorbed between the two.", "The transition across r²SCAN's least direct gap, at the zone-boundary point k = (0.5, 0.5, −0.5), is weak: its Kane energy 2|p|²/m is 0.46 eV, as a mean over polarisations. The first transition at that point whose mean Kane energy is 1 eV or more lies 0.27 eV higher.", "Some polarisation reaches 1 per μm at 4.72 eV, and at 5.25 eV all of them do, a spread of 0.53 eV. The first polarisation lies at 40° from a and the last at 36° from c, 81° apart.", "Up to 12 eV, the mean ε₂, smoothed by 0.1 eV, has peaks of 3.0 at 5.7 eV, 3.6 at 7.0 eV, 2.2 at 9.1 eV and 2.1 at 10.1 eV.", "Spin–orbit coupling, which is left out, narrows the least direct gap by 0.19 eV, and may move the onsets by as much."]}, "run_times": {"this_property": ["HSE06 single point with band energies (12 atoms, 25 k-points, bands at 6 k-points): 16 s on 16 vCPUs (Intel Xeon).", "r²SCAN single point with independent-particle optics (12 atoms, 80 k-points, 106 bands, k·p interpolation between the k-points): 91 s on 4 vCPUs (Intel Xeon).", "r²SCAN single point with independent-particle optics (12 atoms, 80 k-points, 1 k-point for the optics, 27 empty bands): 34 s on 4 vCPUs (Intel Xeon).", "Together these used 13 vCPU-minutes."]}}